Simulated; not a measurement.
{"formula": "Ag6W3O8(TeO3)4", "space_group": "C2/c", "property": "relaxed structure and formation energy", "method": {"name": "r²SCAN", "program": "our DFT code", "known_error": "On oxides and halides in our tests, it missed measured formation enthalpies by 0.07 eV per atom and volumes by 1% on average. Its competing phases and elements may have used any of our builds. Put on one zero, their energies agreed within 0.13 meV per atom in nine of ten, but about one magnetic run in fifty ended in another state."}, "notes": ["The values with spin–orbit coupling rest on a further run, with no atom moved. All the others leave it out. In our tests on six compounds, our DFT code and VASP differed by 0.01 eV per atom on average in the coupling's effect on the formation energy.", "The hull is built from a list of measured and predicted phases of these elements, in the same method. Most of those were relaxed by a learned potential and then loosely by DFT, which in a few left the potential's cell as it was.", "In our tests the cohesive energies of 22 transition metals missed by 0.4 eV per atom on average, and a compound carries its elements' errors in proportion.", "A label such as Ag1 counts that element's sites, in the structure's order.", "The formation energy is relative to fcc Ag, bcc W, trigonal Te and O₂ molecules.", "Our list of phases has no other structure of this formula, so none was compared.", "r²SCAN puts Cu's and Ag's filled d levels too high, so such a compound's gap is typically 0.8 to 1.5 eV too narrow, and can close.", "With spin–orbit coupling a gap in r²SCAN is usually too narrow, so it needn't be nearer the real one than the gap without."], "caution": "Some of these results are doubtful; see the notes after them.", "values": {"formation_energy_eV_per_atom": -1.294, "energy_above_hull_meV_per_atom": 10, "cohesive_energy_eV_per_atom": 4.54, "band_gap_eV": 2.8, "gap_is_direct": true, "least_direct_gap_eV": 2.8, "density_g_per_cm3": 7.05, "volume_Å3_per_atom": 14.49, "magnetic_order": "none", "formation_energy_with_spin_orbit_eV_per_atom": -1.28, "band_gap_with_spin_orbit_eV": 2.69, "least_direct_gap_with_spin_orbit_eV": 2.71, "dimensions_of_bonding": 3, "is_polar": false, "nearest_neighbours_Å": {"W–O": 1.76, "Te–O": 1.85, "Ag–O": 2.2}, "neighbours": {"Ag1": "5 O (2 at 2.20 to 2.27 and 3 at 2.62 to 2.81 Å, the nearest two 175° apart) and 1 Ag at 2.88 Å [1 more O at 3.16 Å]", "Ag2": "5 O at 2.31 to 2.61 Å [1 more O at 3.09 Å]", "Ag3": "3 O (1 at 2.26, 1 at 2.31 and 1 at 2.46 Å) [AgO₃, with angles of 101, 108 and 141°]", "W1": "6 O (2 at 1.76, 2 at 1.93 and 2 at 2.20 Å) [WO₆ octahedron, uneven bonds, angles 75 to 103°]", "W2": "6 O (3 at 1.78 and 3 at 2.13 to 2.21 Å) [WO₆ octahedron, uneven bonds, angles 75 to 105°]", "Te1": "3 O (1 at 1.85, 1 at 1.90 and 1 at 1.94 Å) [TeO₃ trigonal pyramid]", "Te2": "4 O (2 at 1.91, 1 at 1.92 and 1 at 2.46 Å) [TeO₃ trigonal pyramid]", "O1": "1 Te at 1.90 Å, 1 W at 2.20 Å and 2 Ag at 2.27 and 2.81 Å", "O2 and O6": "1 W at 1.76 to 1.78 Å and 2 Ag at 2.37 to 2.62 Å", "O3": "1 W at 1.93 Å, 1 Te at 1.94 Å (W–O–Te 138°) and 1 Ag at 2.76 Å", "O4": "1 Te at 1.85 Å and 2 Ag at 2.20 and 2.46 Å", "O5 and O7": "1 W at 1.78 Å and 1 Ag at 2.31 to 2.34 Å (W–O–Ag 131 to 160°)", "O8 and O9": "1 Te at 1.91 to 1.92 Å, 1 W at 2.13 to 2.15 Å and 1 Ag at 2.26 to 2.31 Å", "O10": "2 Te at 1.91 and 2.46 Å and 1 W at 2.21 Å"}, "shortest_distances_of_other_pairs_Å": {"Ag–W": 3.55}, "lowest_mixture_of_other_formulas": [{"formula": "Ag2WTe4O12", "space_group": "C2/c", "share_of_atoms": 0.345, "formation_energy_eV_per_atom": -1.203, "structure_is_by_analogy": true}, {"formula": "WO3", "space_group": "Pbcn", "share_of_atoms": 0.291, "formation_energy_eV_per_atom": -2.313, "structure_is_from": "the Materials Project"}, {"formula": "AgTeO3", "space_group": "P2_1/c", "share_of_atoms": 0.202, "formation_energy_eV_per_atom": -0.803, "structure_is_from": "the Materials Project"}, {"formula": "Ag13O6Te", "space_group": "Fm-3c", "share_of_atoms": 0.162, "formation_energy_eV_per_atom": -0.331, "structure_is_by_analogy": true}], "energy_above_that_mixture_meV_per_atom": 10}, "measured": ["Measured at an unlisted temperature: a = 29.792 Å, b = 6.702 Å, c = 9.534 Å and β = 91.74° (Zhou et al., Dalton Transactions, 2009; COD 7001698). The relaxed volume is 0.5% larger. In the measured cell, the relaxed fractional coordinates put every atom within 0.16 Å of its measured place.", "Measured: volume 14.41 Å³/atom (293 K, diffraction)."], "structure": {"cell": {"a": 29.822, "b": 6.733, "c": 9.532, "beta": 91.77}, "sites": [["Ag", "8f", 0.0289, 0.1014, 0.4054], ["Ag", "8f", 0.1062, 0.15, 0.7025], ["Ag", "8f", 0.1846, 0.1819, 0.9814], ["W", "4e", 0, 0.5645, 0.25], ["W", "8f", 0.1648, 0.3074, 0.344], ["Te", "8f", 0.08, 0.3584, 0.037], ["Te", "8f", 0.2293, 0.3687, 0.6455], ["O", "8f", 0.0296, 0.3053, 0.1482], ["O", "8f", 0.0329, 0.2726, 0.6518], ["O", "8f", 0.0463, 0.4968, 0.8893], ["O", "8f", 0.0828, 0.1156, 0.9465], ["O", "8f", 0.1248, 0.1861, 0.2304], ["O", "8f", 0.1473, 0.4392, 0.8369], ["O", "8f", 0.1499, 0.2374, 0.5163], ["O", "8f", 0.2075, 0.367, 0.1743], ["O", "8f", 0.2091, 0.0567, 0.336], ["O", "8f", 0.2278, 0.4119, 0.4474]], "relaxed_in": "r²SCAN", "before_relaxation": {"source": "a measured one from the Crystallography Open Database", "space_group": "C2/c", "cell": {"a": 29.792, "b": 6.702, "c": 9.534, "beta": 91.74}, "sites": [["Ag", "8f", 0.0318, 0.1077, 0.4021], ["Ag", "8f", 0.107, 0.1474, 0.7054], ["Ag", "8f", 0.1842, 0.1671, 0.9936], ["W", "4e", 0, 0.5664, 0.25], ["W", "8f", 0.1651, 0.3125, 0.3462], ["Te", "8f", 0.0798, 0.3607, 0.0383], ["Te", "8f", 0.2297, 0.369, 0.6464], ["O", "8f", 0.0296, 0.3078, 0.1489], ["O", "8f", 0.0324, 0.2706, 0.6519], ["O", "8f", 0.0468, 0.4953, 0.8889], ["O", "8f", 0.0839, 0.116, 0.9527], ["O", "8f", 0.1253, 0.1901, 0.2328], ["O", "8f", 0.1471, 0.4353, 0.8386], ["O", "8f", 0.1498, 0.2407, 0.5168], ["O", "8f", 0.2079, 0.368, 0.1781], ["O", "8f", 0.209, 0.0565, 0.336], ["O", "8f", 0.2278, 0.4138, 0.4485]]}}, "notes_on_the_results": {"notes": ["DFT reaches this structure both by itself and after a learned potential has taken the relaxation's first steps. No distortion of lower symmetry was looked for, except any that an order of spins or orbitals brings, so the crystal may be unstable against one.", "Through its 5 O, Ag1 shares a face with 1 W, an edge with 1 Ag, and corners with 2 Ag (Ag–O–Ag 93 to 97°), 1 W and 4 Te. Through its 5 O, Ag2 shares corners with 3 Ag (Ag–O–Ag 87 to 97°), 4 W and 1 Te. Through its 3 O, Ag3 shares corners with 1 Ag (Ag–O–Ag 87°), 3 W and 2 Te. Through its 6 O, W1 shares faces with 2 Ag, and corners with 4 Ag and 4 Te. Through its 6 O, W2 shares an edge with 1 Te, and corners with 6 Ag and 2 Te. Through its 3 O, Te1 shares corners with 5 Ag and 2 W. Through its 4 O, Te2 shares edges with 1 W and 1 Te, and corners with 2 Ag and 2 W.", "The relaxed crystal is itself among the listed phases, one from the Materials Project, and the Materials Project or the COD lists a sample in its space group.", "No moments survive from a start with parallel spins.", "The band gap is direct, at a point near k = (0.99, 0, −0.39). The valence bands are as high at a point near k = (0.33, 0, 0.33), to within 0.01 eV. Here k is in the reciprocal axes of the conventional cell.", "Its band edges weren't searched for again with spin–orbit coupling, so its gap with that may be too wide."]}, "run_times": {"relaxation_and_ground_state": ["The learned potential PET-MAD, first guess at the structure, which DFT may not use (66 atoms): 23 s on 4 vCPUs (AMD EPYC).", "Our DFT code, r²SCAN single point, 3 runs (66 atoms): from 27 s to 35 s (both of those: 15 k-points, spin-polarised) on 16 vCPUs, summing to 96 s.", "Our DFT code, r²SCAN single point (66 atoms, 6 k-points): 27 s on 4 vCPUs (AMD EPYC).", "Our DFT code, r²SCAN relaxation, 2 runs (66 atoms, 10 steps): 29 s (6 k-points) and 43 s (15 k-points) on 16 vCPUs (AMD EPYC).", "Our DFT code, r²SCAN single point with band energies, 3 runs (66 atoms, 15 k-points): from 23 s (bands at 10 k-points) to 60 s (bands at 44 k-points) on 16 vCPUs (AMD EPYC), summing to 1.9 min.", "Our DFT code, r²SCAN+SOC single point with band energies (66 atoms, 6 k-points, bands at 13 k-points): 93 s on 16 vCPUs (AMD EPYC).", "Together these used 1.7 vCPU-hours."]}}